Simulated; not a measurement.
{"step": "Ru(dmpd)* → Ru* + dmpd*", "abbreviations": {"dmpd": "2,4-dimethylpentadienyl, C7H11"}, "face": "Ru(10-15)", "about": "Part of a network of reactions for the thermal atomic layer deposition of Ru on itself. The slab was cut from the crystal at rev-vdW-DF2's lattice (a = 2.711, c = 4.276 Å), and is 7.2 Å thick, with its lowest 50% of atoms held. It has narrow (0001) terraces, between steps of both close-packed sorts. In rev-vdW-DF2's tests of this slab with Cl, CO and an adatom, a finer k-mesh than the energies' moved an energy of adsorption by up to 0.01 eV (0.6%), a wider cell (where the site was the same) by 0.01 eV (0.6%), and more held layers by 0.13 eV (7.0%), where the percentages are of those energies' mean size.", "method": "Plane-wave PAW DFT in our DFT code. rev-vdW-DF2 made the structures and vibrations, from starts that learned potentials proposed, and r²SCAN+rVV10, optB88-vdW and RPBE are single points on those structures. optB88-vdW is close kin to rev-vdW-DF2, so their agreement shows little, and RPBE has no dispersion, so it binds large fragments too weakly. A star marks what is adsorbed. Each fragment is alone in its cell on a clean face, where a film that grows is crowded and rough. Energies are electronic, with no zero-point energy unless they say so. The slab is Ru80, with its lowest 40 atoms held, in a cell of 1.35 nm² by 25 Å, with a dipole correction. Its k-mesh is 2×2 shifted for structures and 3×3 for energies, which are extrapolated from a Gaussian smearing of 0.2 eV. Each energy had a search for lower electronic states. rev-vdW-DF2's also tested for a magnet, and the other methods have spin only where it found one. Wavenumbers are with the slab held still, so by the reduced mass the stretch of a bond to one of its atoms is too low, by up to about half where that atom is much the lighter. Reactants and products are each at their lowest found, and apart, from runs that aren't among those timed here. Atoms count as bonded within 1.22 times the sum of their covalent radii plus 0.1 Å, and hollows of different stacking aren't told apart.", "search": "The learned potential PET-MAD began 64 scans, and refined the lowest, which it also tried at 24 other places. Another learned potential climbed from 32 copies of the lowest tops. DFT tried 3 of the lowest paths, and a lower one may exist. Moves between sites and conformers are taken to be faster than the step. One calculator jumped between all these structures, which is the likely cause of any warning on its trajectory's energy.", "known_errors": ["Against 15 barriers of small molecules on Ru, Rh, Ir and NiAl, derived from measurements (three are those of functionals that match molecular beams, one of them RPBE), the mean absolute error was 0.41 eV (46% of the mean size) in rev-vdW-DF2, 0.50 (55%) in r²SCAN+rVV10, 0.35 (39%) in optB88-vdW and 0.16 (18%) in RPBE. On average rev-vdW-DF2 put the 7 from the gas 0.56 eV (77%) too low, the 5 splittings on the surface 0.29 eV (31%) too low and the 3 recombinations 0.28 eV (22%) too high. In rev-vdW-DF2, 29 differences between them of over 0.2 eV (0.87 on average) were 58% off, and 86% had the right sign. So rev-vdW-DF2 missed our pass mark (0.2 eV and 25%, with differences under 50% off and 85% right in sign). RPBE met it. Trends between faces are barely tested. No measured case had a halogen, a precursor or a large ligand, or was on Mo or a silicide.", "In all 26 whole reactions that were checked against tabulated enthalpies (of metal halides, carbonyls and RuO₄), all four methods put the way from the gaseous precursor to the film too far uphill, by a mean 1.6 to 1.9 eV a molecule (47% to 57% of the mean size). Their spread doesn't show this error, and how it's shared among the steps is unknown.", "A random 162 steps were searched again on PET-MAD alone, about three times as hard and from another seed. In rev-vdW-DF2 its top was over 0.1 eV lower (about 14% of a typical barrier) in 24, and that much higher in 11. Only 10 of the lower ones were converged saddles that lead to the products, and those were at most 0.5 eV lower.", "As a test of the program alone, VASP made r²SCAN+rVV10 single points on the same structures for 1099 steps of smaller fragments without spin. Its barriers differed from our DFT code's by a mean 0.004 eV (0.6% of their mean size), and by at most 0.03."], "top_above_the_reactants_eV": {"rev-vdW-DF2": 0.26, "r²SCAN+rVV10": 0.26, "optB88-vdW": 0.25, "RPBE": 0.39, "range": "0.14 eV, 48% of their mean size (0.01 eV without RPBE)"}, "reaction_energy_eV": {"rev-vdW-DF2": -0.26, "r²SCAN+rVV10": -0.3, "optB88-vdW": -0.23, "RPBE": -0.23, "range": "0.07 eV, 27% of their mean size (0.07 eV without RPBE)", "signs": "agree"}, "rates": {"about": "By transition-state theory, at kT/h over the highest in free energy of the top and the two sides, with no tunnelling, diffusion or count of equivalent paths. Where two fragments meet, a constant is per site, and is to be multiplied by both coverages. The adsorbate's atoms vibrate harmonically on a rigid slab, with imaginary modes and those under 50 cm⁻¹ raised to that, which understates the entropy of what is loosely bound.", "°C": [200, 300, 400], "forward": {"rev-vdW-DF2_zero_point_change_to_the_top_eV": -0.02, "rev-vdW-DF2_prefactor_over_the_top_at_300_°C_per_s": "2.7e+12", "log10_rate_constant_per_s": {"rev-vdW-DF2": [9.8, 10.3, 10.6], "r²SCAN+rVV10": [9.9, 10.3, 10.7], "optB88-vdW": [9.9, 10.4, 10.7], "RPBE": [8.5, 9.2, 9.7], "range": [1.4, 1.2, 1.0], "range_without_RPBE": [0.1, 0.1, 0.1]}}, "backward": {"rev-vdW-DF2_zero_point_change_to_the_top_eV": -0.02, "rev-vdW-DF2_prefactor_over_the_top_at_300_°C_per_s": "2.2e+12", "log10_rate_constant_per_s": {"rev-vdW-DF2": [6.9, 7.9, 8.5], "r²SCAN+rVV10": [6.6, 7.6, 8.3], "optB88-vdW": [7.4, 8.2, 8.9], "RPBE": [5.9, 7.1, 7.9], "range": [1.5, 1.1, 1.0], "range_without_RPBE": [0.8, 0.6, 0.6]}}}, "in_rev-vdW-DF2": {"apart": {"Ru(dmpd)*": "Ru to 5 Ru; C to 1 Ru (×3); C to 2 Ru", "Ru*": "Ru to 5 Ru", "dmpd*": "C to 1 Ru (×3); C to 2 Ru (×2)"}, "along_the_path": {"before": {"eV_against_the_top_on_the_structures_mesh": -0.09, "parting_Ru1–C6_Å": 2.6, "bonded": "Ru to 5 Ru; C to 1 Ru (×4); C to 2 Ru"}, "top": {"eV_against_the_top_on_the_structures_mesh": 0.0, "parting_Ru1–C6_Å": 2.69, "bonded": "Ru to 5 Ru; C to 1 Ru (×5)"}, "after": {"eV_against_the_top_on_the_structures_mesh": -0.09, "parting_Ru1–C6_Å": 3.18, "bonded": "Ru to 5 Ru; C to 1 Ru (×3); C to 2 Ru"}}, "at_the_top": {"bonds_to_the_slab_Å": {"Ru1–Ru(s)": [2.47, 2.48, 2.54, 2.65, 2.71], "C2–Ru(s)": [2.22], "C5–Ru(s)": [2.24], "C10–Ru(s)": [2.23], "C12–Ru(s)": [2.23], "C13–Ru(s)": [2.21]}, "own_bonds_Å": {"C2–C5": 1.43, "C5–C6": 1.51, "C5–C10": 1.47, "C10–C12": 1.43, "C12–C13": 1.46, "C12–C16": 1.51}, "bader_charge_e": -0.42, "bader_charges_e": {"Ru1": -0.01, "C2": -0.15, "C5": -0.07, "C6": -0.01, "C10": -0.12, "C12": -0.08, "C13": -0.2, "C16": 0.02}, "work_function_eV": {"clean": 4.87, "with_it": 4.16}, "d_band_centre_of_the_bonded_atoms_when_clean_eV": -1.41, "largest_move_of_a_slab_atom_Å": 0.11, "wavenumbers_cm-1": "36i 76 79 118 136 165 177 183 191 211 276 282 314 339 375 389 443 486 525 563 600 716 731 794 839 876 888 946 955 971 985 1000 1047 1173 1268 1284 1311 1326 1344 1387 1391 1410 1424 1433 1441 1454 2746 2902 2913 2925 2959 2974 2998 2998 3009 3013 3085", "structure_Å": "Ru1 0.00 0.00 0.52; C2 3.03 1.40 1.97; H3 3.05 0.38 2.37; H4 4.00 1.90 1.99; C5 1.83 2.16 2.11; C6 0.62 1.47 2.70; H7 0.75 0.36 2.61; H8 -0.34 1.77 2.25; H9 0.53 1.64 3.78; C10 1.97 3.62 2.03; H11 2.98 3.98 2.25; C12 0.96 4.64 1.94; C13 1.37 6.04 1.93; H14 2.35 6.26 2.37; H15 0.59 6.74 2.27; C16 -0.52 4.38 2.11; H17 -1.10 5.25 1.76; H18 -0.88 3.51 1.55; H19 -0.75 4.23 3.18; Ru(s) -0.14 1.44 -1.49; Ru(s) 0.16 -1.42 -1.49; Ru(s) -2.24 -0.23 -0.66; Ru(s) 2.12 1.59 -0.04; Ru(s) 2.33 -1.09 -0.13; Ru(s) 1.81 4.29 -0.09; Ru(s) 1.58 6.97 -0.07"}}, "run_times": ["a search for a fragment's poses with the learned potential PET-MAD (99 atoms): 1,167 s on 16 vCPUs (Intel Xeon).", "a search for a step's saddles with the learned potential PET-MAD (99 atoms): 9,205 s on 16 vCPUs (Intel Xeon).", "rev-vdW-DF2 search for a saddle and its ends in our DFT code, with the learned potential PET-MAD choosing the steps, 3 runs (99 atoms): 398 to 1,286 s each on 16 vCPUs (AMD EPYC, Intel Xeon).", "rev-vdW-DF2 relaxation of a slab in our DFT code (80 atoms): 45 s on 16 vCPUs (AMD EPYC).", "rev-vdW-DF2 single point on a slab in our DFT code, with a search for lower electronic states, 3 runs (80 to 99 atoms): 31 to 462 s each on 16 vCPUs (AMD EPYC).", "r²SCAN+rVV10 single point on a slab in our DFT code, with a search for lower electronic states, 2 runs (80 to 99 atoms): 170 to 354 s each on 16 vCPUs (AMD EPYC, Intel Xeon).", "optB88-vdW single point on a slab in our DFT code, with a search for lower electronic states, 2 runs (80 to 99 atoms): 45 to 156 s each on 16 vCPUs (AMD EPYC, Intel Xeon).", "RPBE single point on a slab in our DFT code, with a search for lower electronic states, 2 runs (80 to 99 atoms): 39 to 64 s each on 16 vCPUs (AMD EPYC).", "searches for saddles and their ends with a learned potential, and not DFT (99 atoms): 40 s on one shared H100.", "rev-vdW-DF2 force constants of an adsorbate by finite differences in our DFT code, 4 runs (99 atoms): 641 to 1,367 s each on 16 vCPUs (AMD EPYC, Intel Xeon)."]}